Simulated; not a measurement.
{"formula": "Zr2ON2", "space_group": "P1", "property": "pair of antisites", "of": {"defect": "N and O on each other's sites", "charge": 0}, "method": {"name": "r²SCAN supercell, relaxed in a fixed cell", "program": "dft", "known_error": "It wasn't checked against measurement; in our tests larger cells changed it by up to 0.52 eV, and may change it by more where the two atoms aren't neighbours or leave their sites."}, "notes": ["Two nearby atoms of unlike elements, from among N and O, were exchanged in a supercell of 80 atoms that repeats every 10.1 Å, and all atoms were relaxed in the fixed cell.", "Only the neutral defect was calculated, though in a crystal with a gap a charged one may cost less.", "An element's sites are numbered in the order in which the structure lists them.", "The remaining notes are on the crystal's structure and ground state.", "The gap in r²SCAN is typically 20 to 30% too narrow, by our tests."], "values": {"energy_to_exchange_two_nearby_atoms_eV": -0.13}, "structure": {"cell": {"a": 8.772, "b": 8.777, "c": 8.796, "alpha": 109.43, "beta": 109.42, "gamma": 109.43}, "sites": [["Zr", "1a", 0, 0, 0], ["Zr", "1a", 0.0034, 0.5009, 0.4927], ["Zr", "1a", 0.0417, 0.7843, 0.3204], ["Zr", "1a", 0.2204, 0.7494, 0.0427], ["Zr", "1a", 0.2468, 0.0384, 0.7793], ["Zr", "1a", 0.255, 0.5306, 0.274], ["Zr", "1a", 0.2833, 0.3145, 0.5337], ["Zr", "1a", 0.4686, 0.2919, 0.2493], ["Zr", "1a", 0.5011, 0.0689, 0.5691], ["Zr", "1a", 0.5083, 0.5642, 0.0707], ["Zr", "1a", 0.5472, 0.7828, 0.8189], ["Zr", "1a", 0.7258, 0.2554, 0.0321], ["Zr", "1a", 0.7561, 0.5425, 0.7958], ["Zr", "1a", 0.7682, 0.0334, 0.2855], ["Zr", "1a", 0.7939, 0.8163, 0.5347], ["Zr", "1a", 0.9738, 0.2852, 0.7532], ["O", "1a", 0.2691, 0.9977, 0.0209], ["O", "1a", 0.2881, 0.5862, 0.5601], ["O", "1a", 0.4779, 0.9811, 0.7651], ["O", "1a", 0.4828, 0.814, 0.0487], ["O", "1a", 0.5336, 0.2929, 0.51], ["O", "1a", 0.7093, 0.0237, 0.5082], ["O", "1a", 0.7205, 0.2746, 0.3046], ["O", "1a", 0.9924, 0.5461, 0.7497], ["N", "1a", 0.0186, 0.7618, 0.5628], ["N", "1a", 0.0258, 0.2645, 0.5219], ["N", "1a", 0.0286, 0.0806, 0.7959], ["N", "1a", 0.2144, 0.2612, 0.255], ["N", "1a", 0.222, 0.4937, 0.0114], ["N", "1a", 0.2513, 0.0718, 0.5507], ["N", "1a", 0.3071, 0.8094, 0.3191], ["N", "1a", 0.4964, 0.303, 0.0142], ["N", "1a", 0.5145, 0.5245, 0.8152], ["N", "1a", 0.528, 0.5654, 0.3303], ["N", "1a", 0.7394, 0.7598, 0.7379], ["N", "1a", 0.7636, 0.3014, 0.8239], ["N", "1a", 0.7889, 0.7995, 0.2727], ["N", "1a", 0.7944, 0.0447, 0.0563], ["N", "1a", 0.9824, 0.4986, 0.2432], ["N", "1a", 0.984, 0.7709, 0.0531]], "relaxed_in": "r²SCAN", "starting_structure": "a calculated one from the Materials Project"}, "ground_state": {"method": "r²SCAN", "program": "dft", "energy_above_hull_meV_per_atom": 0, "magnetic_order": "none"}, "notes_on_the_results": {"notes": ["The cheapest pair is N13–O7 (4.34 Å), whose exchange takes −0.13 eV. Since that is below zero, the crystal is lower with some atoms exchanged than in this order.", "The mean distance to the atoms that were nearest to each site goes from 2.17 to 2.24 Å with O on N13's site (4 Zr) and from 2.24 to 2.17 Å with N on O7's site (4 Zr, which end at 2.09 to 2.30 Å).", "The crystal's gap in r²SCAN is 2.09 eV, and the swap leaves no level deep in it, and no free electrons or holes.", "A learned potential (PET-OMat) gave DFT its first guesses, and found no other low minimum by pushing the atoms around this pair, leaving aside any in which it goes back. Also relaxed: N4–O7 (4.27 Å), 0.03 eV higher; N12–O7 (4.44 Å), 0.04 eV higher; N16–O5 (4.37 Å), 0.04 eV higher; N3–O3 (4.38 Å), 0.05 eV higher; N8–O5 (4.30 Å), 0.07 eV higher; N11–O4 (4.09 Å), 0.08 eV higher; N10–O1 (4.09 Å), 0.08 eV higher; N4–O2 (2.88 Å), 0.08 eV higher; N2–O4 (4.36 Å), 0.08 eV higher; N8–O4 (4.44 Å), 0.08 eV higher; N13–O2 (5.84 Å), 0.08 eV higher; N4–O5 (2.80 Å), 0.08 eV higher; and 87 more. Further pairs were relaxed only with that potential, which can't rule out N13–O1 (5.44 Å), another N13–O1 (5.44 Å), N9–O5 (2.87 Å) and 159 more. The relaxation kept any symmetry that the pair has, which may be all that stops its atoms from going back."]}, "run_times": {"this_property": ["The learned potential PET-OMat, relaxations of a supercell with an antisite pair (80 atoms, 262 defect positions): 8.8 min on 16 vCPUs (AMD EPYC).", "r²SCAN relaxation in a fixed cell, 76 runs (80 atoms, 8 k-points): from 21 s (4 steps) to 41 s (5 steps) on 16 vCPUs (AMD EPYC), summing to 41 min.", "r²SCAN single point, 202 runs: from 11 s (40 atoms, 16 k-points) to 54 s (80 atoms, 8 k-points, spin-polarised) on 16 vCPUs (AMD EPYC), summing to 2.2 h.", "Together these used 48 vCPU-hours.", "Its runs, timed or not, include those on the perfect crystal."]}}